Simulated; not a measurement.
{"formula": "Zn(N3)2", "space_group": "P2_1/c", "property": "Seebeck coefficient against doping and temperature", "of": {"carriers": "electrons"}, "method": {"name": "Boltzmann equation at a constant relaxation time, on r²SCAN's bands with spin–orbit coupling and without rVV10", "program": "The DFT code and BoltzTraP2 26.3.1", "known_error": "In our only tests with gaps over 1 eV in r²SCAN, on three oxides and TiCoSb, whose gaps reach 2.2 eV, it fell short of all 14 measured coefficients, typically by a third. Our checks add no k-points between the lines that a note describes, so a value can occasionally be off by several times what they show, above all where many bands cross near an edge, as in a supercell."}, "notes": ["Each mass is that of one parabolic band with as many electrons and the same conductivity or Seebeck coefficient.", "While one sign of carrier conducts, the coefficient depends on how the relaxation time changes with energy, and not on its length. The second set of values has scattering in proportion to the density of states, which in doped crystals missed measurements by more, nearly always falling short, and sometimes had the wrong sign.", "Doping only moves the Fermi level in the static crystal's bands, which is crude at 10²¹ per cm³. Phonon drag and polarons are left out, and whether the crystal can be so doped or so heated isn't calculated.", "The remaining notes are on the crystal's structure and ground state.", "r²SCAN makes azides too stable beside N₂. So an azide can seem stable though the real one would release energy by giving off N₂.", "The gap in r²SCAN+rVV10 is typically 20 to 30% too narrow, by our tests."], "caution": "Some of these results are doubtful; see the notes after them.", "values": {"net_doping_per_cm3": [1e+18, 1e+19, 1e+20, 1e+21], "seebeck_coefficient_microvolt_per_K": {"300 K": [-719, -520, -322, -119], "600 K": [-759, -560, -362, -158], "900 K": [-784, -585, -386, -185]}, "seebeck_coefficient_with_scattering_by_density_of_states_microvolt_per_K": {"300 K": [-739, -540, -342, -148], "600 K": [-783, -584, -385, -180], "900 K": [-795, -597, -398, -192]}, "seebeck_coefficient_by_axis_microvolt_per_K": {"best conducting": {"300 K": [-725, -527, -328, -126], "600 K": [-764, -565, -366, -162], "900 K": [-786, -588, -389, -186]}, "second": {"300 K": [-684, -485, -284, -61], "600 K": [-709, -510, -311, -102], "900 K": [-739, -540, -342, -143]}, "third": {"300 K": [null, null, null, null], "600 K": [null, null, null, null], "900 K": [null, null, null, null]}}, "conductivity_over_relaxation_time_1e18_per_ohm_m_s": {"300 K": [0.0051, 0.051, 0.51, 4.8], "600 K": [0.0046, 0.046, 0.46, 4.4], "900 K": [0.0042, 0.042, 0.42, 4.0]}, "conductivity_over_relaxation_time_by_axis_1e18_per_ohm_m_s": {"best conducting": {"300 K": [0.013, 0.13, 1.3, 13], "600 K": [0.012, 0.12, 1.2, 12], "900 K": [0.012, 0.12, 1.2, 11]}, "second": {"300 K": [0.0019, 0.019, 0.19, 1.4], "600 K": [0.0012, 0.012, 0.12, 0.89], "900 K": [0.00088, 0.0088, 0.086, 0.7]}, "third": {"300 K": [null, null, null, null], "600 K": [null, null, null, null], "900 K": [null, null, null, null]}}, "fermi_level_above_the_conduction_band_bottom_eV": {"300 K": [-0.17, -0.11, -0.04, 0.04], "600 K": [-0.37, -0.25, -0.13, 0.02], "900 K": [-0.58, -0.4, -0.22, -0.02]}, "conductivity_mass_in_electron_masses": {"300 K": [5.5, 5.5, 5.6, 5.9], "600 K": [6.1, 6.1, 6.2, 6.4], "900 K": [6.6, 6.7, 6.7, 7.0]}, "seebeck_mass_in_electron_masses": {"300 K": [5.7, 5.7, 5.6, 4.5], "600 K": [3.9, 3.9, 3.8, 3.3], "900 K": [3.2, 3.1, 3.1, 2.8]}, "highest_power_factor_over_relaxation_time_1e10_W_per_m_K2_s": {"300 K": 8.1, "600 K": 11, "900 K": 14}, "doping_at_that_power_factor_per_cm3": {"300 K": 5e+20, "600 K": 7e+20, "900 K": 1e+21}, "seebeck_coefficient_at_that_power_factor_microvolt_per_K": {"300 K": -180, "600 K": -186, "900 K": -185}, "gap_of_these_bands_eV": 3.86}, "structure": {"cell": {"a": 3.433, "b": 16.053, "c": 7.275, "beta": 111.31}, "sites": [["Zn", "4e", 0.0558, 0.0847, 0.1026], ["N", "4e", 0.1604, 0.5378, 0.6741], ["N", "4e", 0.1965, 0.74, 0.6392], ["N", "4e", 0.2962, 0.7016, 0.2324], ["N", "4e", 0.3633, 0.0961, 0.5355], ["N", "4e", 0.3938, 0.6386, 0.3318], ["N", "4e", 0.4065, 0.5677, 0.8233]], "relaxed_in": "r²SCAN+rVV10", "starting_structure": "a calculated one from the Materials Project"}, "ground_state": {"method": "r²SCAN+rVV10", "program": "dft", "energy_above_hull_meV_per_atom": 405, "magnetic_order": "none"}, "notes_on_the_results": {"notes": ["The electrons are so heavy that they may hop rather than move in bands, which the calculation assumes.", "The bands have a gap of 3.86 eV, against a gap of 3.86 eV without spin–orbit coupling.", "The sums count the calculated bands' states within 1.2 eV of the band edges, with BoltzTraP2's limit on the Fermi function's argument (fd._FD_XMAX) set to 60. For the second set, our script finds the mean squared velocity at each energy in bins of 0.005 meV, on up to eight randomly shifted k-meshes.", "BoltzTraP2 interpolated the bands from 396 k-points that symmetry leaves distinct, and misses further points near the edges by about 1 meV. The crystal's lattice planes lie up to 16.1 Å apart, so each k-point near a band edge was put on a line of 16 across the zone, at right angles to those planes. As a check, the sums were repeated with lines of half as many, and with a Fourier series that is smoother from one line to the next, each time with other random shifts. That changes the given tables of Seebeck coefficients and conductivities by 5% or less, with a coefficient's size taken as at least 86 μV/K and at most 500. Any that it changes by over 5%, or doesn't give, is null, as is an axis's coefficient wherever its conductivity is. So is any mass or power factor that rests on one, or itself changes by over 10%, or whose best doping isn't settled.", "The values without an axis are for grains of all orientations side by side. In so low a symmetry the axes are the conductivity's principal ones, which are found anew at each doping and temperature. It can conduct under 5% as well along the third as it does at best, so the coefficient there is of little use.", "The highest power factor is sought among the dopings of 10¹⁷ to 10²¹ per cm³ that give the coefficient the carriers' own sign, and leave the Fermi level within 0.5 eV of the gap. At 900 K it is still rising at one of those limits."]}, "run_times": {"this_property": ["r²SCAN single point, 2 runs (28 atoms): 15 s (28 k-points) and 26 s (120 k-points) on 4 vCPUs (Intel Xeon).", "r²SCAN single point with band energies (28 atoms, 28 k-points, bands at 75 k-points): 17 s on 16 vCPUs (Intel Xeon).", "r²SCAN single point with band energies, 2 runs (28 atoms, 28 k-points): 17 s (bands at 36 k-points) and 17 s (bands at 10 k-points) on 4 vCPUs (Intel Xeon 6975P-C).", "r²SCAN+SOC single point with band energies, 4 runs (28 atoms, 28 k-points): from 37 s (bands at 47 k-points) to 4.8 min (bands at 161 k-points) on 16 vCPUs, summing to 10 min.", "BoltzTraP2, band interpolation and Boltzmann transport, 3 runs (28 atoms, 20 bands): from 21 s (220 irreducible k-points) to 44 s (396 irreducible k-points) on 4 vCPUs (AMD EPYC), summing to 1.8 min.", "Together these used 3.0 vCPU-hours."]}}